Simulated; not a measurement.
{"step": "SiC* → C* + Si*", "face": "Ir(211)", "about": "Part of a survey of atoms and small clusters of C, B, Si and P, some with N or O, which a precursor or co-reactant might leave in the thermal atomic layer deposition of Ir on itself. The slab was cut from the crystal at rev-vdW-DF2's lattice (a = 3.859 Å), and is 8.5 Å thick, with its lowest 50% of atoms held. It has (111) terraces three atoms wide, between (100) steps. In rev-vdW-DF2's tests of this slab with Cl, CO and an adatom, a finer k-mesh than the energies' moved an energy of adsorption by up to 0.008 eV (0.4%), a wider cell (where the site was the same) by 0.009 eV (0.5%), and more held layers by 0.02 eV (1.2%), where the percentages are of those energies' mean size.", "method": "Plane-wave PAW DFT in our DFT code. rev-vdW-DF2 made the structures and vibrations, from starts that learned potentials proposed, and r²SCAN+rVV10, optB88-vdW and RPBE are single points on those structures. optB88-vdW is close kin to rev-vdW-DF2, so their agreement shows little, and RPBE has no dispersion, so it binds large fragments too weakly. A star marks what is adsorbed. Each fragment is alone in its cell on a clean face, where a film that grows is crowded and rough. Energies are electronic, with no zero-point energy unless they say so. The slab is Ir72, with its lowest 36 atoms held, in a cell of 1.09 nm² by 22.5 Å, with a dipole correction. Its k-mesh is 2×2 shifted for structures and 3×3 shifted for energies, which are extrapolated from a Gaussian smearing of 0.2 eV. Each energy had a search for lower electronic states. rev-vdW-DF2's also tested for a magnet, and the other methods have spin only where it found one. Wavenumbers are with the slab held still, so by the reduced mass the stretch of a bond to one of its atoms is too low, by up to about half where that atom is much the lighter. Reactants and products are each at their lowest found, and apart, from runs that aren't among those timed here. Atoms count as bonded within 1.22 times the sum of their covalent radii plus 0.1 Å, and hollows of different stacking aren't told apart.", "search": "The learned potential PET-MAD began 18 scans and 40 guesses with the bonds half made, and refined the lowest, which it also tried at 24 other places. Another learned potential climbed from 32 copies of the lowest tops. DFT tried 1 of the lowest paths, and a lower one may exist. Moves between sites and conformers are taken to be faster than the step. One calculator jumped between all these structures, which is the likely cause of any warning on its trajectory's energy.", "known_errors": ["Against 15 barriers of small molecules on Ru, Rh, Ir and NiAl, derived from measurements (three are those of functionals that match molecular beams, one of them RPBE), the mean absolute error was 0.41 eV (46% of the mean size) in rev-vdW-DF2, 0.50 (55%) in r²SCAN+rVV10, 0.35 (39%) in optB88-vdW and 0.16 (18%) in RPBE. On average rev-vdW-DF2 put the 7 from the gas 0.56 eV (77%) too low, the 5 splittings on the surface 0.29 eV (31%) too low and the 3 recombinations 0.28 eV (22%) too high. In rev-vdW-DF2, 29 differences between them of over 0.2 eV (0.87 on average) were 58% off, and 86% had the right sign. So rev-vdW-DF2 missed our pass mark (0.2 eV and 25%, with differences under 50% off and 85% right in sign). RPBE met it. Trends between faces are barely tested. No measured case had a halogen, a precursor or a large ligand, or was on Mo or a silicide.", "No measured case had B, Si, P, a bare cluster or a C–C scission, and the error in an energy of formation grows with each atom.", "A random 162 steps were searched again on PET-MAD alone, about three times as hard and from another seed. In rev-vdW-DF2 its top was over 0.1 eV lower (about 14% of a typical barrier) in 24, and that much higher in 11. Only 10 of the lower ones were converged saddles that lead to the products, and those were at most 0.5 eV lower.", "As a test of the program alone, VASP made r²SCAN+rVV10 single points on the same structures for 1099 steps of smaller fragments without spin. Its barriers differed from our DFT code's by a mean 0.004 eV (0.6% of their mean size), and by at most 0.03."], "outcome": "The top is a saddle that was converged on DFT's forces, with a negative curvature along its mode. DFT relaxations from its two sides gave the structures before and after it. Those could stop at 0.05 eV/Å, so either may be a shelf and no true minimum.", "top_above_the_reactants_eV": {"rev-vdW-DF2": 0.39, "r²SCAN+rVV10": 0.42, "optB88-vdW": 0.31, "RPBE": 0.3, "range": "0.12 eV, 34% of their mean size (0.11 eV without RPBE)"}, "reaction_energy_eV": {"rev-vdW-DF2": -0.86, "r²SCAN+rVV10": -0.96, "optB88-vdW": -0.88, "RPBE": -0.89, "range": "0.10 eV, 11% of their mean size (0.10 eV without RPBE)", "signs": "agree"}, "rates": {"about": "By transition-state theory, at kT/h over the highest in free energy of the top and the two sides, with no tunnelling, diffusion or count of equivalent paths. Where two fragments meet, a constant is per site, and is to be multiplied by both coverages. The adsorbate's atoms vibrate harmonically on a rigid slab, with imaginary modes and those under 50 cm⁻¹ raised to that, which understates the entropy of what is loosely bound.", "°C": [200, 300, 400], "forward": {"rev-vdW-DF2_zero_point_change_to_the_top_eV": -0.02, "rev-vdW-DF2_prefactor_over_the_top_at_300_°C_per_s": "9.8e+12", "log10_rate_constant_per_s": {"rev-vdW-DF2": [9.1, 9.8, 10.3], "r²SCAN+rVV10": [8.7, 9.5, 10.1], "optB88-vdW": [9.9, 10.5, 10.9], "RPBE": [10.0, 10.6, 11.0], "range": [1.3, 1.1, 0.9], "range_without_RPBE": [1.2, 1.0, 0.8]}}, "backward": {"rev-vdW-DF2_zero_point_change_to_the_top_eV": -0.03, "rev-vdW-DF2_prefactor_over_the_top_at_300_°C_per_s": "1.0e+13", "log10_rate_constant_per_s": {"rev-vdW-DF2": [0.0, 2.3, 3.9], "r²SCAN+rVV10": [-1.4, 1.2, 3.0], "optB88-vdW": [0.6, 2.8, 4.4], "RPBE": [0.6, 2.8, 4.4], "range": [2.0, 1.6, 1.4], "range_without_RPBE": [2.0, 1.6, 1.4]}}}, "in_rev-vdW-DF2": {"apart": {"SiC*": "C to 3 Ir; Si to 5 Ir", "C*": "C to 3 Ir", "Si*": "Si to 5 Ir"}, "along_the_path": {"before": {"eV_against_the_top_on_the_structures_mesh": -0.41, "parting_C1–Si2_Å": 1.89, "bonded": "C to 2 Ir; Si to 5 Ir"}, "top": {"eV_against_the_top_on_the_structures_mesh": 0.0, "parting_C1–Si2_Å": 2.68, "bonded": "C to 2 Ir; Si to 5 Ir"}, "after": {"eV_against_the_top_on_the_structures_mesh": -0.95, "parting_C1–Si2_Å": 3.26, "bonded": "C to 3 Ir; Si to 5 Ir"}}, "at_the_top": {"bonds_to_the_slab_Å": {"C1–Ir(s)": [1.86, 1.86], "Si2–Ir(s)": [2.41, 2.41, 2.49, 2.73, 2.73]}, "bader_charge_e": 0.45, "bader_charges_e": {"C1": -0.41, "Si2": 0.86}, "work_function_eV": {"clean": 5.53, "with_it": 5.58}, "d_band_centre_of_the_bonded_atoms_when_clean_eV": -2.1, "largest_move_of_a_slab_atom_Å": 0.21, "wavenumbers_cm-1": "209i 177 203 299 619 620", "structure_Å": "C1 0.00 0.00 1.23; Si2 1.64 2.01 0.58; Ir(s) -0.93 1.20 0.15; Ir(s) 1.36 -0.67 0.15; Ir(s) 2.72 1.11 -1.38; Ir(s) 0.54 2.88 -1.38; Ir(s) 3.03 3.71 -0.60"}}, "run_times": ["a search for a fragment's poses with the learned potential PET-MAD (74 atoms): 104 s on 16 vCPUs (AMD EPYC).", "a search for a step's saddles with the learned potential PET-MAD (74 atoms): 410 s on 16 vCPUs (AMD EPYC).", "rev-vdW-DF2 search for a saddle and its ends in our DFT code, with the learned potential PET-MAD choosing the steps (74 atoms): 648 s on 16 vCPUs (AMD EPYC).", "rev-vdW-DF2 relaxation of a slab in our DFT code (72 atoms): 37 s on 16 vCPUs (AMD EPYC).", "rev-vdW-DF2 single point on a slab in our DFT code, with a search for lower electronic states, 3 runs (72 to 74 atoms): 26 to 415 s each on 16 vCPUs (AMD EPYC).", "r²SCAN+rVV10 single point on a slab in our DFT code, with a search for lower electronic states, 2 runs (72 to 74 atoms): 153 to 165 s each on 16 vCPUs (AMD EPYC).", "optB88-vdW single point on a slab in our DFT code, with a search for lower electronic states, 2 runs (72 to 74 atoms): 40 to 57 s each on 16 vCPUs (AMD EPYC).", "RPBE single point on a slab in our DFT code, with a search for lower electronic states, 2 runs (72 to 74 atoms): 47 to 48 s each on 16 vCPUs (AMD EPYC).", "searches for saddles and their ends with a learned potential, and not DFT (74 atoms): 21 s on one shared H100.", "rev-vdW-DF2 force constants of an adsorbate by finite differences in our DFT code (74 atoms): 530 s on 16 vCPUs (Intel Xeon)."]}